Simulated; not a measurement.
{"material": "amorphous SiO₂/largely crystalline HfO₂ with an oxide layer of 75% Ce and 25% Sc", "family": "dipole layers between amorphous silica and largely crystalline hafnia", "design": {"dopant": "Ce", "codopant": "Sc", "share": 25}, "added_cations_1e14_per_cm2": {"Ce": 5.44, "Sc": 1.81}, "method": "Learned potentials made this structure. NEP89 quenched the two films, and PET-MAD relaxed them, and then, with every mass set to 25 u, melted the middle of the stack at 5000 K, held it at 3200 K for 4.5 ps, cooled it to 1400 K in 9 ps and then to 100 K, and relaxed it. r²SCAN at 500 eV (PAW, Γ point, dipole correction) then relaxed it for up to 12 steps, towards 0.12 eV/Å. Atoms tagged 0 stayed where the potentials put them, and those tagged 2 moved as one body. The undoped stacks' and crystalline oxides' values were calculated beforehand in the DFT code, with the same PAW files. A threshold shift is the vacuum step of a blank, which is the same stack with a layer of HfO₂, less this stack's.", "check_against_measurements": "This method missed its check: for six elements, differences between mean shifts were 0.32 V off, where 0.25 was allowed and predicting no change gives 0.44. That supports a large change's direction, and not its size. The other quantities are unchecked. No measured shift was compared for Ce. Measured with Sc alone, in other stacks: −0.05 V for a whole film of its oxide, with fixed charge taken out (Adachi et al., ECS Transactions 11(4), 157, 2007).", "limits": "There is no silicon channel, gate metal or fixed charge, and the layer was put at the interface by hand. The potentials have no explicit long-range electrostatics. PET-MAD's energies favour large dipoles more than r²SCAN's do, so it probably exaggerates differences between layers. The slab's free faces can set its gap. The melt's height is fixed by an assumed volume for each oxide, which the added thickness mostly repeats.", "note": "This is one small glass. Its step scatters from glass to glass by 0.6 to 1.2 V, depending on the layer, so only the mean of many is a prediction. A state's shares are as the DFT code divides it among the atoms, and another division would give other shares.", "zero_of_the_shifts": "The blank only adds HfO₂ to HfO₂, which should shift nothing, yet its vacuum step lies 0.26 ± 0.05 V from that of the stack with no layer, for an unknown cause. So the zero of these shifts is unsure by about that much, and those from the blank were mostly more negative than the measured ones.", "threshold_shift_of_all_cells_V": {"mean": -0.376, "standard_error": 0.057, "cells": 125, "mean_from_the_stack_with_no_layer": -0.111}, "r2SCAN": {"vacuum_step_hafnia_less_silica_eV": -1.343, "slab_gap_eV": 1.37, "highest_filled_state_shares": {"Si": 0.0, "O": 0.95, "Hf": 0.04, "Ce": 0.0, "Sc": 0.0}, "lowest_empty_state_shares": {"Si": 0.0, "O": 0.03, "Hf": 0.0, "Ce": 0.96, "Sc": 0.0}, "threshold_shift_V": 0.381, "largest_force_left_eV_per_angstrom": 3.104, "dopants": {"Ce": {"effective_coordination_number": 4.5, "oxygen_bond_angstrom": 2.214, "share_of_its_oxygens_on_Si": 0.25, "share_of_its_oxygens_on_Hf": 0.75}, "Sc": {"effective_coordination_number": 5.61, "oxygen_bond_angstrom": 2.101, "share_of_its_oxygens_on_Si": 0.5, "share_of_its_oxygens_on_Hf": 0.5}}, "Si_O_Si_bridges": 42, "oxygens_on_one_Si": 12, "O_O_bonds": 0}, "structure_from_the_learned_potentials": {"cell_angstrom": [10.5, 10.5, 29.0], "elements": "Si O Si O O Si Si O Si O O O O Si O Si O O O O Si O Si O O Si Si Si O O O O Si O O Si O O O Si O O O Si O Si O O O O O O O Si Si O O O O O O O Si Si Si O Si O O Si O O Hf Hf Hf Hf Hf O O O Hf Hf O Hf Hf O O O O O O Hf O O O O O O Hf Hf O Hf O O O O O O Hf O O O Hf O Hf O Hf Hf O O O O O Hf O Hf O O O O O Hf Hf O Hf Hf O O O O O O O O O O Ce O Ce Ce O O O O Sc Ce O O O O O Sc O O Ce O Ce", "tags": "11110010100100000000010111100001010100101010001010110011000111111111001122212222211122112112121211111212111212122212112122121212122112212111212211111111111111111111111", "positions_angstrom": [[7.37, 4.842, 8.995], [5.595, 2.182, 11.675], [1.508, 1.195, 11.728], [0.766, 2.209, 12.73], [0.617, 8.298, 5.664], [5.634, 7.336, 8.344], [6.789, 3.261, 11.514], [6.863, 6.361, 8.794], [6.401, 0.285, 14.321], [8.092, 10.269, 7.74], [0.619, 5.64, 5.799], [4.964, 7.961, 9.68], [3.835, 1.949, 5.173], [0.667, 4.243, 6.629], [4.625, 6.351, 7.518], [8.202, 0.136, 6.145], [4.425, 3.103, 7.415], [7.179, 9.641, 5.334], [0.771, 4.534, 8.228], [8.822, 2.155, 8.374], [4.677, 1.736, 8.253], [6.553, 3.858, 9.99], [8.435, 2.931, 7.007], [2.767, 9.449, 9.359], [10.263, 9.581, 15.407], [5.521, 7.884, 13.909], [4.349, 1.394, 11.096], [1.352, 7.004, 6.26], [7.817, 1.752, 6.022], [5.42, 7.312, 5.172], [9.778, 3.491, 6.307], [0.317, 8.987, 10.185], [3.579, 0.453, 5.816], [8.159, 2.357, 11.756], [2.006, 3.444, 6.197], [3.902, 8.986, 10.404], [9.753, 10.49, 5.665], [1.272, 7.04, 7.893], [3.311, 8.101, 11.615], [5.799, 8.831, 5.738], [4.649, 10.301, 11.003], [2.869, 7.014, 5.711], [3.062, 1.773, 12.001], [7.788, 0.97, 8.788], [6.238, 1.427, 8.577], [0.658, 9.84, 6.161], [8.748, 5.119, 9.78], [2.009, 0.063, 5.607], [8.876, 7.646, 11.044], [0.725, 9.852, 7.77], [7.854, 0.33, 10.242], [7.144, 0.226, 12.888], [3.978, 0.544, 7.394], [3.627, 3.347, 6.019], [9.998, 8.752, 11.555], [1.173, 0.943, 10.121], [5.976, 8.555, 7.331], [4.214, 4.76, 5.42], [7.401, 4.099, 7.53], [0.449, 6.166, 10.338], [5.383, 9.485, 14.191], [3.919, 1.922, 9.641], [9.425, 6.103, 10.867], [1.4, 5.842, 9.059], [8.186, 0.706, 11.779], [6.073, 7.139, 12.593], [1.231, 9.975, 9.324], [9.319, 5.51, 12.389], [4.566, 9.791, 5.255], [4.319, 6.324, 5.915], [1.634, 10.193, 12.324], [2.85, 5.669, 9.788], [6.787, 4.301, 22.296], [9.374, 2.548, 23.395], [4.124, 9.55, 23.388], [2.919, 8.268, 18.404], [9.376, 9.548, 23.392], [8.227, 0.802, 23.82], [5.378, 6.049, 21.812], [2.656, 6.05, 22.007], [1.54, 4.301, 22.299], [5.616, 9.357, 19.588], [4.217, 7.878, 19.854], [0.105, 2.649, 19.648], [9.373, 6.047, 23.394], [5.418, 4.304, 23.771], [9.424, 4.793, 19.369], [1.404, 4.273, 20.222], [0.167, 7.803, 23.761], [6.935, 7.88, 20.242], [3.776, 7.581, 16.739], [1.54, 7.801, 22.291], [1.442, 2.419, 18.195], [8.226, 4.301, 23.823], [5.799, 6.011, 18.705], [0.167, 4.296, 23.769], [9.31, 6.066, 15.008], [1.062, 8.89, 17.905], [5.448, 3.392, 15.622], [3.105, 5.837, 15.238], [7.894, 6.327, 17.416], [6.789, 7.796, 22.293], [9.46, 10.226, 12.064], [2.653, 2.553, 22.011], [6.699, 3.026, 17.304], [6.49, 0.723, 20.032], [2.57, 6.145, 18.698], [0.129, 2.543, 21.813], [6.762, 2.584, 19.245], [7.908, 6.047, 22.001], [0.216, 5.953, 17.444], [5.374, 2.559, 21.811], [6.79, 0.801, 22.293], [2.653, 9.552, 21.999], [10.476, 9.39, 19.568], [5.416, 0.802, 23.76], [9.196, 0.456, 16.351], [3.294, 1.778, 18.198], [8.227, 7.794, 23.82], [4.73, 5.261, 16.356], [7.902, 2.553, 22.006], [2.977, 7.805, 23.818], [9.648, 2.392, 16.052], [4.124, 2.552, 23.397], [1.41, 7.914, 20.181], [1.538, 0.801, 22.293], [9.229, 9.997, 18.074], [2.977, 0.799, 23.818], [2.231, 0.564, 14.955], [0.126, 9.552, 21.807], [5.418, 7.801, 23.764], [5.812, 7.019, 16.925], [7.818, 6.178, 19.458], [2.976, 4.304, 23.828], [4.125, 6.051, 23.397], [0.58, 6.035, 19.479], [5.376, 9.547, 21.804], [3.776, 2.405, 16.431], [0.811, 0.735, 20.112], [6.861, 4.36, 20.2], [0.132, 6.046, 21.814], [2.292, 5.68, 12.882], [0.167, 0.796, 23.767], [7.9, 9.548, 22.011], [6.101, 8.767, 17.787], [1.388, 7.227, 15.153], [4.187, 5.349, 19.8], [4.004, 7.269, 14.08], [2.2, 2.619, 14.461], [9.951, 7.642, 16.589], [8.769, 2.283, 18.965], [9.492, 7.491, 19.41], [7.234, 4.378, 15.113], [5.662, 1.68, 14.566], [7.568, 5.785, 13.638], [1.81, 9.189, 14.13], [1.439, 4.56, 15.079], [3.941, 4.095, 14.297], [6.561, 7.256, 15.029], [3.761, 10.282, 18.644], [7.485, 0.082, 15.516], [0.392, 6.026, 13.673], [6.577, 4.495, 12.489], [0.244, 7.993, 12.806], [3.875, 6.059, 11.718], [4.52, 3.015, 19.135], [8.839, 4.257, 16.593]]}, "structure_after_r2SCAN": {"cell_angstrom": [10.5, 10.5, 29.0], "elements": "Si O Si O O Si Si O Si O O O O Si O Si O O O O Si O Si O O Si Si Si O O O O Si O O Si O O O Si O O O Si O Si O O O O O O O Si Si O O O O O O O Si Si Si O Si O O Si O O Hf Hf Hf Hf Hf O O O Hf Hf O Hf Hf O O O O O O Hf O O O O O O Hf Hf O Hf O O O O O O Hf O O O Hf O Hf O Hf Hf O O O O O Hf O Hf O O O O O Hf Hf O Hf Hf O O O O O O O O O O Ce O Ce Ce O O O O Sc Ce O O O O O Sc O O Ce O Ce", "tags": "11110010100100000000010111100001010100101010001010110011000111111111001122212222211122112112121211111212111212122212112122121212122112212111212211111111111111111111111", "positions_angstrom": [[7.34, 4.832, 8.969], [5.524, 2.052, 11.581], [1.424, 1.051, 11.783], [0.587, 2.078, 12.697], [0.617, 8.298, 5.664], [5.634, 7.336, 8.344], [6.66, 3.181, 11.474], [6.863, 6.361, 8.794], [6.095, 0.12, 14.196], [8.092, 10.269, 7.74], [0.619, 5.64, 5.799], [4.997, 7.962, 9.671], [3.835, 1.949, 5.173], [0.667, 4.243, 6.629], [4.625, 6.351, 7.518], [8.202, 0.136, 6.145], [4.425, 3.103, 7.415], [7.179, 9.641, 5.334], [0.771, 4.534, 8.228], [8.822, 2.155, 8.374], [4.677, 1.736, 8.253], [6.536, 3.846, 9.973], [8.435, 2.931, 7.007], [2.756, 9.338, 9.31], [9.661, 9.414, 15.439], [5.36, 7.72, 13.77], [4.225, 1.308, 11.073], [1.352, 7.004, 6.26], [7.817, 1.752, 6.022], [5.42, 7.312, 5.172], [9.778, 3.491, 6.307], [0.359, 8.894, 10.237], [3.579, 0.453, 5.816], [8.036, 2.325, 11.828], [2.006, 3.444, 6.197], [3.863, 8.878, 10.388], [9.753, 10.49, 5.665], [1.272, 7.04, 7.893], [3.25, 7.924, 11.519], [5.799, 8.831, 5.738], [4.512, 10.219, 11.032], [2.869, 7.014, 5.711], [2.947, 1.715, 11.981], [7.788, 0.97, 8.788], [6.238, 1.427, 8.577], [0.658, 9.84, 6.161], [8.764, 5.074, 9.66], [2.009, 0.063, 5.607], [8.778, 7.639, 10.861], [0.725, 9.852, 7.77], [7.826, 0.332, 10.246], [7.102, 0.095, 12.916], [3.978, 0.544, 7.394], [3.627, 3.347, 6.019], [9.867, 8.702, 11.498], [1.156, 0.776, 10.195], [5.976, 8.555, 7.331], [4.214, 4.76, 5.42], [7.401, 4.099, 7.53], [0.411, 6.15, 10.336], [5.14, 9.305, 13.989], [3.858, 1.875, 9.617], [9.346, 6.098, 10.746], [1.358, 5.839, 9.043], [8.104, 0.67, 11.803], [6.004, 7.036, 12.467], [1.229, 9.871, 9.314], [9.084, 5.504, 12.247], [4.566, 9.791, 5.255], [4.319, 6.324, 5.915], [1.627, 10.198, 12.698], [2.804, 5.613, 9.747], [6.256, 3.684, 21.996], [8.843, 1.93, 23.094], [3.593, 8.933, 23.087], [2.396, 7.75, 18.16], [8.846, 8.93, 23.092], [7.696, 0.184, 23.52], [4.847, 5.431, 21.511], [2.125, 5.432, 21.707], [1.009, 3.684, 21.998], [5.111, 8.817, 19.316], [3.723, 7.252, 19.552], [-0.432, 2.08, 19.334], [8.842, 5.429, 23.094], [4.887, 3.686, 23.471], [8.952, 4.098, 18.986], [0.905, 3.677, 19.917], [-0.363, 7.185, 23.46], [6.397, 7.265, 19.95], [3.361, 7.204, 16.528], [1.01, 7.184, 21.991], [0.928, 1.86, 17.931], [7.695, 3.684, 23.522], [5.314, 5.468, 18.444], [-0.364, 3.679, 23.468], [8.98, 5.916, 14.846], [0.538, 8.4, 17.663], [5.199, 3.226, 15.287], [2.738, 5.687, 15.046], [7.448, 5.909, 17.234], [6.258, 7.178, 21.992], [9.413, 10.201, 12.027], [2.122, 1.935, 21.71], [6.223, 2.599, 16.985], [6.029, 0.114, 19.745], [2.083, 5.56, 18.364], [-0.402, 1.926, 21.512], [5.984, 2.003, 18.871], [7.377, 5.429, 21.7], [-0.317, 5.574, 17.196], [4.844, 1.941, 21.511], [6.26, 0.183, 21.992], [2.122, 8.934, 21.699], [9.952, 8.798, 19.363], [4.886, 0.185, 23.459], [8.551, 0.341, 16.539], [2.698, 1.063, 17.421], [7.696, 7.176, 23.52], [4.403, 4.995, 16.055], [7.372, 1.935, 21.706], [2.446, 7.187, 23.518], [9.282, 2.062, 15.717], [3.593, 1.935, 23.097], [0.919, 7.309, 19.877], [1.007, 0.183, 21.993], [8.649, 9.232, 17.853], [2.446, 0.182, 23.518], [1.916, 0.407, 15.796], [-0.405, 8.934, 21.507], [4.887, 7.184, 23.463], [5.474, 6.617, 16.702], [7.318, 5.57, 19.244], [2.446, 3.686, 23.528], [3.595, 5.434, 23.096], [0.073, 5.431, 19.189], [4.845, 8.929, 21.504], [3.414, 2.446, 16.087], [0.214, 0.146, 19.8], [6.321, 3.706, 19.873], [-0.398, 5.428, 21.514], [1.991, 5.685, 12.9], [-0.364, 0.178, 23.466], [7.369, 8.93, 21.71], [5.73, 8.368, 17.534], [1.026, 7.119, 15.111], [3.671, 4.832, 19.458], [3.932, 6.955, 13.953], [1.977, 2.477, 14.399], [9.272, 7.424, 16.504], [8.306, 1.494, 18.384], [8.981, 6.842, 19.276], [6.997, 4.214, 14.953], [5.252, 1.47, 14.278], [7.338, 5.691, 13.485], [1.148, 9.265, 14.536], [1.092, 4.35, 14.971], [3.596, 3.928, 13.978], [6.394, 7.13, 14.928], [3.282, 9.664, 18.284], [6.937, -0.044, 15.584], [0.123, 6.01, 13.562], [6.278, 4.372, 12.455], [-0.026, 7.96, 12.822], [3.692, 5.88, 11.734], [4.025, 2.057, 18.653], [8.684, 3.96, 16.292]]}, "run_times": ["melt and quench of 2 cells with the learned potential PET-MAD, 64 runs (167 atoms): 2,553 to 7,236 s each on 4 vCPUs (AMD EPYC, Intel Xeon).", "r²SCAN relaxation, 128 runs (167 atoms): 514 to 8,829 s each on 16 vCPUs (AMD EPYC, Intel Xeon).", "HSE06 single point, 4 runs (167 atoms): 463 to 1,348 s each on 16 vCPUs (AMD EPYC, Intel Xeon)."]}